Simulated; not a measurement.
{"formula": "SrMg7Ag5", "space_group": "Imm2", "property": "optical response and colour of a metal", "method": {"name": "r²SCAN", "program": "dft", "known_error": "In our tests on 21 metals, its reflectance near 633 nm missed the measured one by 4 percentage points in the median, but by 19 to 28 in copper, TiN and AuAl₂, and in an earlier test by 38 in VN."}, "notes": ["The spectrum is that of independent particles, without local fields or spin–orbit coupling. The free electrons' damping isn't calculated, but taken as 0.1 eV. The transitions between bands are smeared by 0.1 eV, and their lifetimes, which would smooth peaks and dips, are left out.", "A reflectance is a flat surface's at normal incidence, and the colour is that of its mirror reflection in daylight. They and ε are means over polarisations. The film is free-standing and has that mean ε, and the sunlight is AM1.5G. The sphere is far smaller than the wavelength, and a value for a range is a mean over photon energy.", "r²SCAN puts the filled d bands of Ag too high, so any transitions from them begin too low, in a true metal by some tenths of an eV.", "The lowest plasmon is taken as the first energy at which ε₁ rises through zero with an ε₂ under 2, or under 5 if that zero is sharp. The strongest peak of energy loss can lie far higher. Over 8 eV ε₁ often grazes zero, so the plasmon can be many eV wide, and another zero could have counted. Its energy hasn't been tested against measurement."], "structure": {"cell": {"a": 5.654, "b": 9.897, "c": 9.788}, "sites": [["Sr", "2a", 0, 0, 0], ["Mg", "2a", 0, 0, 0.3393], ["Mg", "2a", 0, 0, 0.6455], ["Mg", "2b", 0, 0.5, 0.2657], ["Mg", "4d", 0, 0.2874, 0.4978], ["Mg", "4d", 0, 0.3492, 0.9813], ["Ag", "2b", 0, 0.5, 0.7127], ["Ag", "8e", 0.2487, 0.2542, 0.2432]], "relaxed_in": "r²SCAN", "starting_structure": "a calculated one from the Alexandria database"}, "values": {"unscreened_plasma_energy_of_free_electrons_eV": 5.17, "least_unscreened_plasma_energy_over_polarisations_eV": 4.97, "polarisation_of_plasmon_and_onset": "none, as they are those of the mean ε", "lowest_plasmon_eV": 9.29, "interband_onset_eV": null, "reflectance_percent": {"450 nm": 70, "550 nm": 81, "633 nm": 86, "650 nm": 87}, "permittivity_at_633_nm": {"ε1": -18, "ε2": 6.2}, "interband_ε2": {"0.5 eV": 138, "0.75 eV": 62, "1 eV": 34, "1.25 eV": 17, "1.5 eV": 11, "2 eV": 5.6, "3 eV": 4.6, "5 eV": 2.7}, "plasmonic_quality_−ε1/ε2_at_633_nm": 2.8, "colour_CIELAB": {"L*": 92, "a*": 0, "b*": 8, "C*": 8}, "sunlight_absorbed_by_an_opaque_piece_percent": 16, "daylight_through_a_10_nm_film_percent": 43, "width_of_hyperbolic_range_eV": 0.0, "absorption_of_a_small_sphere_in_water_um2_per_um3": {"400 to 700 nm": 24, "700 to 1350 nm": 1.6}, "mean_interband_ε2_from_800_to_2500_nm": 43}, "ground_state": {"method": "r²SCAN", "program": "dft", "energy_above_hull_meV_per_atom": 41, "magnetic_order": "none"}, "notes_on_the_results": {"notes": ["The free electrons' plasma energy is 5.17 eV (5.0 along a, 5.1 along b and 5.4 along c). With the transitions between bands, the lowest plasmon lies at 9.29 eV, where the mean ε₁ rises through zero and ε₂, with the free electrons' part, is 0.85.", "The mean ε₂ of the transitions between bands is already over 1 at 0.3 eV, the lowest energy that is looked at, so no onset is given. A clear window, in which it stays under 1 just above the plasmon, is looked for only where the plasmon lies under 5 eV.", "The absorption of a small sphere of it in water has no strong, clear peak between 0.5 and 5 eV, but rises to 168 μm² per μm³ by 5 eV. The sphere's plasmon needs ε₁ near −3.5 and a small ε₂."]}, "run_times": {"this_property": ["r²SCAN single point with independent-particle optics (13 atoms, 256 k-points, 128-point k-mesh for the optics, 173 bands, k·p interpolation between the k-points): 3.0 min on 4 vCPUs (Intel Xeon)."]}}